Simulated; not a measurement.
{"formula": "Mg3Zr2TiN6", "space_group": "C2/m", "property": "infrared spectrum", "method": {"name": "r²SCAN, from the harmonic vibrations at Γ and the Born charges", "program": "dft", "known_error": "In our tests of r²SCAN on 200 measured infrared and Raman lines of 41 crystals, half of the frequencies were within 1.6% and nine in ten within 7%, soft ones worst, but no intensity was compared with a measurement."}, "notes": ["By symmetry, the optical modes are 10Ag + 5Bg, seen in Raman spectra alone; and 6Au + 12Bu, seen in infrared spectra alone.", "Only a few kinds of bond are examined in naming a mode's motion, so it may also stretch others.", "The lines are at their harmonic, transverse frequencies, and a negative one is imaginary. Stability away from Γ wasn't calculated. Intensities are areas, averaged over directions and for a mole of the formula as it's written. A relative one has the largest as 100, and is null where symmetry forbids the line. Brackets give the direction of the field that is absorbed. Only the main shares of the kinetic energy are given."], "caution": "Some of these results are doubtful; see the notes after them.", "values": {"infrared_active_lines": 18, "strongest_line_cm-1": null, "as_calculated_for_the_unstable_structure": {"strongest_line_cm-1": 109, "its_intensity_km_per_mol": 4411, "total_intensity_km_per_mol": 24912, "highest_polar_longitudinal_frequency_cm-1": 705, "lines": [{"frequency_cm-1": -185, "symmetry": "Au (∥ b)", "relative_intensity": 82, "raman_active": false, "kinetic_energy": "Ti 66%, N 32%", "motion": "stretches Ti–N"}, {"frequency_cm-1": 109, "symmetry": "Bu (⊥ b)", "relative_intensity": 100, "raman_active": false, "kinetic_energy": "N 36%, Zr 23%, Ti 22%", "motion": "stretches Ti–N and Zr–N"}, {"frequency_cm-1": 149, "symmetry": "Bg", "relative_intensity": null, "raman_active": true, "kinetic_energy": "Zr 96%"}, {"frequency_cm-1": 159, "symmetry": "Ag", "relative_intensity": null, "raman_active": true, "kinetic_energy": "Zr 84%"}, {"frequency_cm-1": 170, "symmetry": "Bu (⊥ b)", "relative_intensity": 10, "raman_active": false, "kinetic_energy": "Ti 49%, Zr 25%, Mg 22%"}, {"frequency_cm-1": 173, "symmetry": "Au (∥ b)", "relative_intensity": 21, "raman_active": false, "kinetic_energy": "Zr 50%, Mg 34%"}, {"frequency_cm-1": 226, "symmetry": "Au (∥ b)", "relative_intensity": 11, "raman_active": false, "kinetic_energy": "Mg 95%"}, {"frequency_cm-1": 231, "symmetry": "Bu (⊥ b)", "relative_intensity": 39, "raman_active": false, "kinetic_energy": "Mg 68%, N 16%"}, {"frequency_cm-1": 239, "symmetry": "Bg", "relative_intensity": null, "raman_active": true, "kinetic_energy": "Mg 91%"}, {"frequency_cm-1": 251, "symmetry": "Ag", "relative_intensity": null, "raman_active": true, "kinetic_energy": "Zr 69%, Mg 26%"}, {"frequency_cm-1": 284, "symmetry": "Au (∥ b)", "relative_intensity": 59, "raman_active": false, "kinetic_energy": "Mg 43%, N 41%"}, {"frequency_cm-1": 286, "symmetry": "Ag", "relative_intensity": null, "raman_active": true, "kinetic_energy": "Mg 83%"}, {"frequency_cm-1": 291, "symmetry": "Bu (⊥ b)", "relative_intensity": 68, "raman_active": false, "kinetic_energy": "N 71%, Mg 21%"}, {"frequency_cm-1": 303, "symmetry": "Bu (⊥ b)", "relative_intensity": 47, "raman_active": false, "kinetic_energy": "Mg 47%, N 30%, Ti 18%"}, {"frequency_cm-1": 339, "symmetry": "Bu (⊥ b)", "relative_intensity": 0, "raman_active": false, "kinetic_energy": "Mg 89%"}, {"frequency_cm-1": 380, "symmetry": "Ag", "relative_intensity": null, "raman_active": true, "kinetic_energy": "Mg 62%, Zr 22%, N 15%"}, {"frequency_cm-1": 385, "symmetry": "Au (∥ b)", "relative_intensity": 44, "raman_active": false, "kinetic_energy": "N 91%", "motion": "stretches Zr–N"}, {"frequency_cm-1": 386, "symmetry": "Bg", "relative_intensity": null, "raman_active": true, "kinetic_energy": "N 99%", "motion": "stretches Ti–N"}, {"frequency_cm-1": 392, "symmetry": "Bu (⊥ b)", "relative_intensity": 35, "raman_active": false, "kinetic_energy": "Mg 39%, N 36%, Ti 20%"}, {"frequency_cm-1": 411, "symmetry": "Bg", "relative_intensity": null, "raman_active": true, "kinetic_energy": "N 94%", "motion": "stretches Zr–N"}, {"frequency_cm-1": 429, "symmetry": "Bu (⊥ b)", "relative_intensity": 5, "raman_active": false, "kinetic_energy": "N 45%, Ti 25%, Mg 21%"}, {"frequency_cm-1": 436, "symmetry": "Ag", "relative_intensity": null, "raman_active": true, "kinetic_energy": "N 85%", "motion": "stretches Zr–N"}, {"frequency_cm-1": 441, "symmetry": "Ag", "relative_intensity": null, "raman_active": true, "kinetic_energy": "N 96%"}, {"frequency_cm-1": 454, "symmetry": "Bu (⊥ b)", "relative_intensity": 19, "raman_active": false, "kinetic_energy": "N 90%", "motion": "stretches Zr–N"}, {"frequency_cm-1": 470, "symmetry": "Bu (⊥ b)", "relative_intensity": 14, "raman_active": false, "kinetic_energy": "N 35%, Mg 29%, Zr 24%", "motion": "stretches Zr–N"}, {"frequency_cm-1": 500, "symmetry": "Au (∥ b)", "relative_intensity": 5, "raman_active": false, "kinetic_energy": "N 98%", "motion": "stretches Zr–N"}, {"frequency_cm-1": 502, "symmetry": "Bg", "relative_intensity": null, "raman_active": true, "kinetic_energy": "N 100%", "motion": "stretches Zr–N"}, {"frequency_cm-1": 517, "symmetry": "Ag", "relative_intensity": null, "raman_active": true, "kinetic_energy": "N 97%", "motion": "stretches Zr–N"}, {"frequency_cm-1": 595, "symmetry": "Ag", "relative_intensity": null, "raman_active": true, "kinetic_energy": "N 92%"}, {"frequency_cm-1": 623, "symmetry": "Ag", "relative_intensity": null, "raman_active": true, "kinetic_energy": "N 97%", "motion": "stretches Ti–N"}, {"frequency_cm-1": 645, "symmetry": "Bu (⊥ b)", "relative_intensity": 2, "raman_active": false, "kinetic_energy": "N 94%", "motion": "stretches Zr–N"}, {"frequency_cm-1": 672, "symmetry": "Bu (⊥ b)", "relative_intensity": 1, "raman_active": false, "kinetic_energy": "N 95%", "motion": "stretches Zr–N"}, {"frequency_cm-1": 684, "symmetry": "Ag", "relative_intensity": null, "raman_active": true, "kinetic_energy": "N 98%", "motion": "stretches Zr–N"}]}}, "structure": {"cell": {"a": 13.66, "b": 3.15, "c": 6.25, "beta": 102.65}, "sites": [["Mg", "2a", 0, 0, 0], ["Mg", "4i", 0.3379, 0, 0.6682], ["Zr", "4i", 0.3354, 0, 0.1729], ["Ti", "2c", 0, 0, 0.5], ["N", "4i", 0.1583, 0, 0.5819], ["N", "4i", 0.1676, 0, 0.0782], ["N", "4i", 0.4985, 0, 0.2684]], "relaxed_in": "r²SCAN", "starting_structure": "a calculated one from the Alexandria database"}, "ground_state": {"method": "r²SCAN", "program": "dft", "energy_above_hull_meV_per_atom": 31, "magnetic_order": "none"}, "notes_on_the_results": {"notes": ["The second strongest line, at 185i cm⁻¹, is 82% as strong as the strongest, so a small error could make them change places. No line or strength counts as a value, since the structure is unstable.", "The Born charges, as means over directions and each element's atoms, are 2.28 for Mg, 5.37 for Zr, 5.43 for Ti and −3.83 for N. A line's dipole needn't follow from the mean Born charges, since their principal values run from 1.81 to 3.12 for Mg, from 3.08 to 6.79 for Zr, from 2.89 to 7.22 for Ti and from −4.62 to −2.95 for N.", "An imaginary frequency means that in r²SCAN the crystal would distort along that vibration. Moving the atoms along the vibration at 185i cm⁻¹ would lower the space group to C2.", "The remaining notes are on the crystal's structure and ground state.", "At its size, the gap in r²SCAN is typically 20 to 40% too narrow, by our tests, and can be under half the real one."]}, "run_times": {"this_property": ["r²SCAN DFPT Γ-point phonons, permittivity and Born charges with their ground state (12 atoms, 200 k-points, further k-points of its own for the field's response): 75 s on 16 vCPUs (Intel Xeon)."]}}